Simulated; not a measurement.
{"formula": "C16H38Br2N2O2", "space_group": "P-1", "property": "spin–orbit splittings at the band edges", "method": {"name": "r²SCAN with spin–orbit coupling", "program": "dft", "known_error": "In our tests on 11 semiconductors with no atom heavier than tellurium, r²SCAN's split-off energies were typically 5% under the measured ones (in Carrier and Wei, arXiv:cond-mat/0403409), while its gaps are usually too narrow, and its spin splittings have had only one test against measurement (Sakano et al., arXiv:1205.3005)."}, "notes": ["The bands, and so the gap, were made self-consistent with spin–orbit coupling, with no atom moved.", "The crystal has an inversion, which with time reversal keeps every level twofold, so no band's spins are split.", "Coordinates of k are in the reciprocal axes of the conventional cell.", "The remaining notes are on the crystal's structure and ground state.", "In a crystal of molecules, the gap in r²SCAN+rVV10 was typically 35 to 45% narrower than by G₀W₀ in our tests."], "values": {"r²SCAN_gap_without_the_coupling_eV": 5.66, "r²SCAN_gap_with_the_coupling_eV": 5.58, "valence_top_at": "zone-boundary point k = (0, 0.5, 0.5)", "conduction_bottom_at": "Γ", "valence_spin_splitting_meV": 0, "valence_spin_splitting_coefficient_α_eV_Å": 0, "conduction_spin_splitting_meV": 0, "conduction_spin_splitting_coefficient_α_eV_Å": 0}, "structure": {"cell": {"a": 8.214, "b": 7.932, "c": 8.557, "alpha": 82.84, "beta": 77.31, "gamma": 65.45}, "sites": [["C", "2i", 0.0532, 0.1408, 0.3493], ["C", "2i", 0.0614, 0.2884, 0.2196], ["C", "2i", 0.2527, -0.0021, 0.3394], ["C", "2i", 0.255, 0.3784, 0.3434], ["C", "2i", 0.3061, 0.3712, 0.0481], ["C", "2i", 0.3642, 0.0773, 0.21], ["C", "2i", 0.4176, 0.4801, 0.4982], ["C", "2i", 0.4322, 0.3967, 0.3412], ["H", "2i", 0.0011, 0.1987, 0.4683], ["H", "2i", 0.0357, 0.9212, 0.6722], ["H", "2i", 0.0376, 0.5703, 0.7553], ["H", "2i", 0.0547, 0.2511, 0.1032], ["H", "2i", 0.127, 0.8289, 0.0801], ["H", "2i", 0.1438, 0.5158, 0.3422], ["H", "2i", 0.2068, 0.9217, 0.932], ["H", "2i", 0.2223, 0.301, 0.4516], ["H", "2i", 0.2258, 0.5201, 0.0513], ["H", "2i", 0.2708, 0.8628, 0.3042], ["H", "2i", 0.2944, -0.0192, 0.4551], ["H", "2i", 0.28, 0.3124, 0.9524], ["H", "2i", 0.295, 0.6093, 0.5157], ["H", "2i", 0.3746, 0.0286, 0.0931], ["H", "2i", 0.3991, 0.3855, 0.5988], ["H", "2i", 0.4506, 0.3409, 0.0319], ["H", "2i", 0.4587, 0.4866, 0.24], ["H", "2i", 0.4993, 0.0512, 0.2297], ["H", "2i", 0.4514, 0.7379, 0.6723], ["O", "2i", 0.2414, 0.8175, 0.0093], ["N", "2i", 0.2507, 0.2832, 0.2029], ["Br", "2i", 0.1413, 0.1795, 0.7594]], "relaxed_in": "r²SCAN+rVV10", "starting_structure": "a measured one from the Crystallography Open Database"}, "ground_state": {"method": "r²SCAN+rVV10", "program": "dft", "energy_above_hull_meV_per_atom": 90, "magnetic_order": "none"}, "notes_on_the_results": {"notes": ["Without the coupling, neither edge is a threefold level that lies clear of the other bands, so no split-off energy is given.", "The remaining notes are on the crystal's structure and ground state.", "Its volume ends 7% smaller than in the measured structure from which it began. The calculation leaves out thermal and zero-point expansion."]}, "run_times": {"this_property": ["r²SCAN single point, 2 runs (60 atoms): 15 s (3×3×3 k-mesh) and 27 s (100 k-points) on 16 vCPUs (Intel Xeon).", "r²SCAN single point with band energies, 2 runs (60 atoms, 3×3×3 k-mesh): 9 s (bands at 29 k-points) and 13 s (bands at 107 k-points) on 16 vCPUs (AMD EPYC).", "r²SCAN+SOC single point with band energies (60 atoms, 3×3×3 k-mesh, with a search for the band edges over many further k-points): 14 s on 16 vCPUs (AMD EPYC).", "Together these used 21 vCPU-minutes."]}}